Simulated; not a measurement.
{"reaction": "BaMe2 → BaMe + Me", "what": "Loss of Me from dimethylbarium as a radical, in the gas", "ligands": {"Me": "methyl"}, "about": "Each species is calculated as one uncharged molecule in vacuum, in its lowest form found, whatever its form in a real solid, liquid or vapour. Molecules are chosen to fill series, and some have never been made.", "series": ["Loss of Me from MMe2 as a radical, in the gas", "Loss of X from BaX2 as a radical, in the gas"], "method": {"program": "The DFT code, in Gaussian basis sets, with all electrons and scalar relativity (X2C).", "structures": "Shapes, conformers and spins were searched with the learned potential OrbMol-v2. The lowest few of each spin were then relaxed in PBE0-D3(BJ), which also gave the harmonic vibrations. That used x2c-TZVPPall on C and H, and the energies' basis on other atoms.", "energies": "Single points on those structures, each with a search for lower electronic states, in x2c-TZVPPall (quadruple zeta from K on) with added diffuse functions, and with no counterpoise correction. Open shells are unrestricted, and so is a singlet where that lowers it. Each species has the spin that is lowest in ωB97M-V, which is the main method. ωB97M(2) is a double hybrid.", "CCSD(T)": "On restricted Hartree–Fock orbitals, in x2c-TZVPPall, plus MP2's change on going to x2c-QZVPPall with added diffuse functions. Hf to Hg instead have cc-pwCVTZ-PP and cc-pwCVQZ-PP, with core potentials. The valence is correlated, with any shells just under it, and the rest is frozen. It isn't extrapolated to a complete basis.", "thermal_terms": "An ideal gas at 1 bar, of rigid rotors with PBE0-D3(BJ)'s unscaled harmonic vibrations. The entropy of modes under about 100 cm⁻¹ is damped by Grimme's formula. Only one conformer counts, so entropies and free energies of floppy molecules are rough. All the methods share these terms, and the spin–orbit shift.", "charges_and_bond_orders": "Intrinsic charges and spin populations come from the DFT code's own form of intrinsic atomic orbitals, and bond orders are Wiberg–Mayer indices in similar orbitals.", "spin_orbit_coupling": "Its shift is that of self-consistent two-component PBE0, in a triple-zeta basis with spin–orbit core potentials on heavy atoms. A light degenerate radical has its first-order lowering instead, and a free F, Cl or Br atom has its hydride's shift plus that lowering (an atom's from the DFT code's built-in PBE atom)."}, "check_against_measurements": "This reaction counts as unchecked, as the check had too few cases like it. On 36 measured main-group bond enthalpies (nearly all to H, halogens or alkyls, and none of them to Ga or In), ωB97M-V is off by a mean of 10 kJ/mol (3.1%), and passes the marks that were set beforehand.", "check_of_the_search": "Of 139 random reactions that were searched again, with 2.5 times the effort and other random starts, 0 of 263 species and 2 of 32 saddles came out over 4 kJ/mol lower. The largest fall in a barrier was 41 kJ/mol (13%). The reaction enthalpies moved by a mean of 0.1 kJ/mol (0.04%). That leaves out 1 whose repeat hadn't ended.", "products_less_reactants": {"enthalpy_at_298_K_kJ_per_mol": {"ωB97M-V": 206.8, "PBE0-D3(BJ)": 190.7, "r²SCAN-D4": 184.1, "ωB97M(2)": 190.2, "CCSD(T)": 189.8}, "agreement": "The 5 values agree on its sign. They span 23 kJ/mol, or 11% of ωB97M-V's.", "its_parts_kJ_per_mol": {"ωB97M-V electronic energy": 211.8, "spin–orbit shift": 0.3, "PBE0-D3(BJ) zero-point energy": -5.7, "heating to 298 K": 0.4}, "PBE0-D3(BJ)_entropy_at_298_K_J_per_mol_K": 112, "ωB97M-V_Gibbs_energy_at_1_bar_kJ_per_mol": {"298 K": 173, "500 K": 148, "700 K": 123}, "D3(BJ)_dispersion's_part_of_PBE0's_value_kJ_per_mol": 2.3}, "the_broken_bond_in_PBE0-D3(BJ)": {"ligand": "Me", "distances_Å": {"Ba–C": 2.619}, "bond_order": 0.47, "relaxed_force_constant_N_per_m": 87, "ligand's_intrinsic_charge_e": -0.89, "ligand's_Bader_charge_e": -0.71, "electronic_energy_to_part_the_unrelaxed_fragments_kJ_per_mol": 240, "their_relaxation_afterwards_kJ_per_mol": {"the rest": -1, "the ligand": -45}}, "ceilings_on_the_rate": {"method": "A rough ceiling, as no path was searched: the equilibrium constant, times the rate at which the two products would rejoin if every collision of hard spheres 5 Å across did so, and at most kT/h. A barrier to rejoining, a change of spin or the need to line up makes the real rate lower, perhaps by powers of ten. It's the forward rate alone, in the high-pressure limit, so a small molecule at a reactor's pressure can be far slower, and a surface far faster. The rates aren't checked against measurements, and an error of 10 kJ/mol changes one 8-fold at 300 °C. The methods share their entropies, whose error can be tenfold too, and isn't in the spread.", "200 °C": {"log10_of_the_rate_per_s": {"ωB97M-V": -6.7, "PBE0-D3(BJ)": -4.9, "r²SCAN-D4": -4.2, "ωB97M(2)": -4.9, "CCSD(T)": -4.8}, "spread_across_methods_in_powers_of_ten": 2.5, "in_ωB97M-V": {"set_by": "the products' parting", "ΔH_kJ_per_mol": 205, "log10_of_the_prefactor_of_exp(−ΔH/RT)_per_s": 15.9}}, "300 °C": {"log10_of_the_rate_per_s": {"ωB97M-V": -2.7, "PBE0-D3(BJ)": -1.2, "r²SCAN-D4": -0.6, "ωB97M(2)": -1.2, "CCSD(T)": -1.2}, "spread_across_methods_in_powers_of_ten": 2.1, "in_ωB97M-V": {"set_by": "the products' parting", "ΔH_kJ_per_mol": 204, "log10_of_the_prefactor_of_exp(−ΔH/RT)_per_s": 15.9}}, "400 °C": {"log10_of_the_rate_per_s": {"ωB97M-V": 0.1, "PBE0-D3(BJ)": 1.4, "r²SCAN-D4": 1.9, "ωB97M(2)": 1.4, "CCSD(T)": 1.4}, "spread_across_methods_in_powers_of_ten": 1.8, "in_ωB97M-V": {"set_by": "the products' parting", "ΔH_kJ_per_mol": 202, "log10_of_the_prefactor_of_exp(−ΔH/RT)_per_s": 15.8}}}, "species": [{"species": "BaMe2", "name": "dimethylbarium", "formula": "C2H6Ba", "spin": "singlet", "starts_relaxed": {"by the learned potential": 16, "by DFT, until clearly higher": 1}, "in_PBE0-D3(BJ)": {"bonds_to_the_centre": [{"ligand": "Me", "count": 2, "distances_Å": {"Ba–C": 2.619}, "bond_order": 0.47, "relaxed_force_constant_N_per_m": 87, "ligand's_intrinsic_charge_e": -0.89}], "angles_degrees": {"C–Ba–C": [108]}, "centre's_charge_e": {"intrinsic": 1.78, "Bader": 1.43}, "dipole_moment_D": 6.71, "highest_filled_level_eV": -4.89, "orbital_gap_eV": 3.57, "zero_point_energy_kJ_per_mol": 167.3, "entropy_at_298_K_J_per_mol_K": 359, "strongest_harmonic_infrared_bands_[cm⁻¹,km/mol]": [[276, 60], [328, 158], [2964, 126], [3036, 130], [3052, 86]], "atoms_Å": "Ba 0.000 0.000 0.000; C 1.343 1.688 -1.486; H 2.132 2.184 -0.904; H 1.845 1.214 -2.343; H 0.721 2.491 -1.909; C 1.026 0.038 2.409; H 0.314 0.364 3.182; H 1.401 -0.942 2.742; H 1.879 0.729 2.467"}}, {"species": "BaMe", "name": "methylbarium", "formula": "CH3Ba", "spin": "doublet", "⟨S²⟩_in_ωB97M-V": 0.751, "starts_relaxed": {"by the learned potential": 16, "by DFT, until clearly higher": 3}, "in_PBE0-D3(BJ)": {"bonds_to_the_centre": [{"ligand": "Me", "count": 1, "distances_Å": {"Ba–C": 2.569}, "bond_order": 0.46, "relaxed_force_constant_N_per_m": 103, "ligand's_intrinsic_charge_e": -0.94}], "centre's_charge_e": {"intrinsic": 0.94, "Bader": 0.71}, "centre's_intrinsic_spin_population": 0.94, "dipole_moment_D": 2.88, "highest_filled_level_eV": -3.32, "orbital_gap_eV": 1.76, "zero_point_energy_kJ_per_mol": 83.4, "entropy_at_298_K_J_per_mol_K": 277, "strongest_harmonic_infrared_bands_[cm⁻¹,km/mol]": [[362, 52], [1109, 23], [1419, 8], [2961, 35], [3040, 22]], "atoms_Å": "Ba 0.000 0.000 0.000; C -0.737 1.499 -1.952; H -1.720 1.962 -1.781; H -0.819 0.947 -2.901; H -0.036 2.327 -2.139"}}, {"species": "Me", "name": "methyl radical", "formula": "CH3", "smiles": "[CH3]", "spin": "doublet", "⟨S²⟩_in_ωB97M-V": 0.753}], "run_times": ["search over shapes, conformers and spins, with the learned potential OrbMol-v2, 3 runs (4 to 9 atoms): 12 to 17 s each on 4 vCPUs (AMD EPYC).", "PBE0-D3(BJ) relaxations and vibrations, in the DFT code, 3 runs (4 to 9 atoms): 14 to 195 s each on 4 vCPUs (AMD EPYC, Intel Xeon).", "single points in four functionals, with PBE0's charges and bond orders, in the DFT code, 3 runs (4 to 9 atoms): 15 to 154 s each on 4 vCPUs (AMD EPYC).", "PBE0 single points without and with spin–orbit coupling, in the DFT code, 3 runs (4 to 9 atoms): 3 to 26 s each on 4 vCPUs (AMD EPYC).", "CCSD(T) in a triple-zeta basis, and MP2 in a quadruple-zeta one, in the DFT code (9 atoms): 18 s on 16 vCPUs (AMD EPYC).", "CCSD(T) in a triple-zeta basis, and MP2 in a quadruple-zeta one, in the DFT code (5 atoms): 58 s on 8 vCPUs (AMD EPYC).", "CCSD(T) in a triple-zeta basis, and MP2 in a quadruple-zeta one, in the DFT code (4 atoms): 4 s on 4 vCPUs (AMD EPYC).", "PBE0-D3(BJ) single points of the two unrelaxed fragments, in the DFT code (5 atoms): 9 s on 4 vCPUs (AMD EPYC)."]}